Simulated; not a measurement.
{"formula": "Cd0.758Pb0.242Te", "space_group": "Cm", "property": "random alloy", "of": {"alloy": "Cd1-xPbxTe", "x": 0.242}, "method": {"name": "r²SCAN+rVV10 on a special quasirandom cell of 66 atoms, at 0 K and without the entropy of mixing; the gap is HSE06's without spin–orbit coupling, self-consistent on one k-point, plus what a dense mesh adds in the end members, and with degenerate band edges averaged", "program": "The DFT code, and icet 4.0 for the arrangement", "known_error": "We have no test on such alloys, and in our tests on seven alloys with a gap and no moments, whose interaction parameters were between 0 and 0.25 eV, those lay 0.03 eV from measured or fitted values on average, usually above."}, "notes": ["The formation energy is relative to fcc Pb, hcp Cd and trigonal Te."], "caution": "Some of these results are doubtful; see the notes after them.", "structure": {"cell": {"a": 8.02, "b": 4.63, "c": 4.63, "beta": 125.26}, "sites": [[{"Cd": 0.758, "Pb": 0.242}, "2a", 0, 0, 0], ["Te", "2a", 0.25, 0, 0.0833]], "relaxed_in": "r²SCAN+rVV10", "starting_structure": "one between the relaxed CdTe and PbTe, both begun in the structure of CdTe, which is a measured one from the Crystallography Open Database"}, "values": {"band_gap_eV": null, "end_members_gaps_in_this_structure_eV": {"CdTe": 1.57, "PbTe": 0.92}, "mixing_energy_meV_per_atom": -3.6, "interaction_parameter_eV_per_shared_site": -0.04, "formation_energy_eV_per_atom": -0.437, "density_g_per_cm3": 6.32, "volume_Å3_per_atom": 34.54, "volume_above_vegards_law_percent": -6.4, "mean_lengths_of_the_given_structures_bonds_Å": {"Cd–Te": 2.85, "Pb–Te": 3.07}}, "ground_state": {"method": "r²SCAN+rVV10", "program": "dft", "energy_above_hull_meV_per_atom": 73}, "notes_on_the_results": {"notes": ["The cell didn't keep the structure that is given, since its atoms moved up to 1.9 Å from their sites and it was strained by 10%, so its values are those of a distorted form.", "Its gap in HSE06 has no value. Taken as they stand, this cell's levels give 1.82 eV, but that is 0.4 eV above the line between the end members' gaps, which may come from a distortion that they weren't free to make, or from so small a cell's lack of the clusters that would narrow it.", "By a learned potential, PbTe would distort in this structure and gain 121 meV per atom. Its energy and volume leave that out, while the alloy's cell was free to distort, so the mixing energy may be too low, and the departure from Vegard's law may be the distortion's.", "Among measured and predicted phases the hull is of CdTe (F-43m) and PbTe (Fm-3m), and lies 77 meV per atom below the end members in this structure, from which the mixing energy is taken.", "The distances are means over each shared site's nearest atom in the structure that is given, and leave out any bond that the cell has formed since.", "The structure is the supercell's average, in CdTe's symmetry, and the atoms lie up to 1.90 Å from its sites. A learned potential took the relaxation's first steps, and DFT finished it."]}, "run_times": {"this_property": ["r²SCAN+rVV10 single point, 7 runs (2 atoms): from 3 s (5×5×5 k-mesh) to 14 s (264 k-points) on 4 vCPUs, summing to 51 s.", "r²SCAN+rVV10 relaxation, 5 runs (2 atoms): from 5 s (5×5×5 k-mesh, 5 steps) to 9 s (432 k-points, 3 steps) on 4 vCPUs, summing to 34 s.", "r²SCAN+rVV10 relaxation (66 atoms, 2×2×2 k-mesh, 11 steps): 4.7 min on 16 vCPUs (AMD EPYC).", "r²SCAN+rVV10 single point with band energies, 6 runs (2 atoms): from 2 s (5×5×5 k-mesh, bands at 2 k-points) to 8 s (6×6×6 k-mesh, bands at 69 k-points) on 4 vCPUs, summing to 35 s.", "r²SCAN+rVV10 single point with band energies (66 atoms, 1 k-point, bands at 1 k-point): 23 s on 16 vCPUs (AMD EPYC).", "r²SCAN+rVV10+SOC single point with band energies, 4 runs (2 atoms): from 4 s (5×5×5 k-mesh, with a search for the band edges over many further k-points) to 12 s (33 k-points, bands at 3 k-points) on 4 vCPUs, summing to 31 s.", "r²SCAN+rVV10+SOC single point with band energies (66 atoms, 1 k-point, bands at 1 k-point): 2.0 min on 16 vCPUs (AMD EPYC).", "The learned potential PET-MAD, first guess at the structure, which DFT may not use (2 atoms): 8 s on 4 vCPUs (AMD EPYC).", "The learned potential PET-MAD, relaxations of the shaken end members, with the choice of their supercell (66 atoms): 88 s on 4 vCPUs (Intel Xeon).", "HSE06 single point with band energies, 4 runs (2 atoms, bands at 3 k-points): from 11 s (33 k-points) to 19 s (6×6×6 k-mesh) on 16 vCPUs (AMD EPYC), summing to 59 s.", "icet and the learned potential PET-MAD, search for a special quasirandom structure, and its relaxation to start DFT from (66 atoms): 2.1 min on 4 vCPUs (AMD EPYC).", "HSE06 single point with unfolded bands (66 atoms, 1 k-point, bands at 1 k-point): 15 min on 32 vCPUs (AMD EPYC).", "Together these used 11 vCPU-hours.", "Of these, the runs added for a random alloy's supercell (methods run: r²SCAN+rVV10, a learned potential, HSE06, r²SCAN+rVV10+SOC) used 11 vCPU-hours.", "A calculation may also rest on runs that weren't added for it.", "Its runs, timed or not, include those on its pure end members."]}}